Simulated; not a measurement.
{"formula": "Sc5Al3", "space_group": "P4/mmm", "property": "relaxed structure and formation energy", "method": {"name": "r²SCAN", "program": "dft", "known_error": "On alloys and other crystals with few anions or none in our tests, it missed measured formation enthalpies by 0.05 eV per atom and volumes by 1.5% on average. Its competing phases and elements may have used any of our builds. Put on one zero, their energies agreed within 0.13 meV per atom in nine of ten, but about one magnetic run in fifty ended in another state."}, "notes": ["DFT took every step of the relaxation. No distortion of lower symmetry was looked for, except any that an order of spins or orbitals brings, so the crystal may be unstable against one.", "The hull is built from a list of measured and predicted phases of these elements, in the same method. Most of those were relaxed by a learned potential and then loosely by DFT, which in a few left the potential's cell as it was.", "In our tests the cohesive energies of 22 transition metals missed by 0.4 eV per atom on average, and a compound carries its elements' errors in proportion.", "The states at the Fermi level are averaged over about 0.1 eV.", "A label such as Sc1 counts that element's sites, in the structure's order.", "The formation energy is relative to hcp Sc (ferromagnetic in r²SCAN, unlike the real metal; the moments lower that metal by about 40 meV per Sc atom) and fcc Al."], "caution": "Some of these results are doubtful; see the notes after them.", "structure": {"cell": {"a": 3.128, "c": 16.965}, "sites": [["Sc", "1a", 0, 0, 0], ["Sc", "2g", 0, 0, 0.2347], ["Sc", "2h", 0.5, 0.5, 0.3825], ["Al", "1b", 0, 0, 0.5], ["Al", "2h", 0.5, 0.5, 0.1178]], "relaxed_in": "r²SCAN", "before_relaxation": {"source": "a calculated one from the Alexandria database", "space_group": "P4/mmm", "cell": {"a": 3.163, "c": 16.59}, "sites": [["Sc", "1a", 0, 0, 0], ["Sc", "2g", 0, 0, 0.2346], ["Sc", "2h", 0.5, 0.5, 0.3817], ["Al", "1b", 0, 0, 0.5], ["Al", "2h", 0.5, 0.5, 0.1179]]}}, "values": {"formation_energy_eV_per_atom": -0.354, "energy_above_hull_meV_per_atom": 48, "cohesive_energy_eV_per_atom": 4.22, "band_gap_eV": 0.0, "states_at_fermi_level_per_eV_per_atom": 0.73, "unenhanced_sommerfeld_coefficient_mJ_per_K2_per_mol_of_atoms": 1.72, "density_g_per_cm3": 3.06, "volume_Å3_per_atom": 20.75, "magnetic_order": "antiferromagnetic", "kind_of_order_is_decided_in_this_method": false, "net_moment_μB_per_formula_unit": 0.0, "dimensions_of_bonding": 3, "is_polar": false, "nearest_neighbours_Å": {"Sc–Al": 2.97}, "neighbours": {"Sc1": "8 Al at 2.98 Å and 4 Sc at 3.13 Å [cuboctahedron]", "Sc2": "4 Al at 2.97 Å and 8 Sc (4 at 3.13 and 4 at 3.34 Å) [cuboctahedron]", "Sc3": "4 Al at 2.98 Å and 8 Sc (4 at 3.13 and 4 at 3.34 Å) [cuboctahedron]", "Al1": "8 Sc at 2.98 Å and 4 Al at 3.13 Å [cuboctahedron]", "Al2": "8 Sc (4 at 2.97 and 4 at 2.98 Å) and 4 Al at 3.13 Å [cuboctahedron]"}, "lowest_mixture_of_other_formulas": [{"formula": "Sc2Al", "space_group": "P6_3/mmc", "share_of_atoms": 0.75, "formation_energy_eV_per_atom": -0.376, "structure_is_from": "the Materials Project"}, {"formula": "ScAl", "space_group": "Pbam", "share_of_atoms": 0.25, "formation_energy_eV_per_atom": -0.479, "structure_is_from": "OQMD"}], "energy_above_that_mixture_meV_per_atom": 48, "lower_form_from_a_second_start": {"space_group": "P4/mmm", "cell": {"a": 3.379, "c": 14.527}, "sites": [["Sc", "1a", 0, 0, 0], ["Sc", "2g", 0, 0, 0.2351], ["Sc", "2h", 0.5, 0.5, 0.381], ["Al", "1b", 0, 0, 0.5], ["Al", "2h", 0.5, 0.5, 0.1181]]}}, "notes_on_the_results": {"notes": ["Started from a learned potential's guess instead, DFT relaxes the crystal into another form, with space group P4/mmm and 20.73 Å³ per atom, which is 10 meV per atom lower, and which the energy above the hull doesn't count. That form is antiferromagnetic, with moments of up to 0.41 μB within atomic spheres.", "Neighbours in that form: Sc1 has 8 Al at 2.94 Å and 6 Sc (4 at 3.38 and 2 at 3.42 Å). Sc2 has 4 Al at 2.93 Å and 9 Sc (4 at 3.19, 4 at 3.38 and 1 at 3.42 Å). Sc3 has 4 Al at 2.95 Å and 9 Sc (4 at 3.19, 4 at 3.38 and 1 at 3.46 Å). Al1 has 8 Sc at 2.95 Å. Al2 has 8 Sc (4 at 2.93 and 4 at 2.94 Å). The shortest Al–Al distance is 3.38 Å.", "The other values and the later notes are of the crystal, and not of that form.", "Another structure of this formula, one built by analogy with a form of Sc₅Ga₃, in space group C2/m, lies 7 meV per atom above the crystal.", "The magnetic order is undecided, since the lowest states are too close to rank with confidence. DFT often gives a metal weak moments that the real one lacks, so this one's may not be real."]}, "run_times": {"relaxation_and_ground_state": ["The learned potential PET-MAD, first guess at the structure, which DFT may not use (8 atoms): 15 s on 4 vCPUs (AMD EPYC).", "r²SCAN single point, 19 runs: from 10 s (8 atoms, 50 k-points, spin-polarised) to 72 s (16 atoms, 128 k-points, spin-polarised, light settings) on 4 vCPUs (Intel Xeon), summing to 14 min.", "r²SCAN single point, 8 runs (16 atoms, spin-polarised): from 14 s (256 k-points) to 40 s (128 k-points, light settings) on 16 vCPUs (Intel Xeon), summing to 3.6 min.", "r²SCAN relaxation, 3 runs (spin-polarised): from 12 s (8 atoms, 256 k-points, 5 steps) to 23 s (16 atoms, 256 k-points, 5 steps) on 16 vCPUs (Intel Xeon), summing to 49 s.", "r²SCAN relaxation (8 atoms, 98 k-points, spin-polarised, 5 steps): 80 s on 4 vCPUs (Intel Xeon).", "r²SCAN single point, 2 runs (16 atoms, 128 k-points, spin-polarised, light settings): 29 to 30 s each on 16 vCPUs (Intel Xeon).", "r²SCAN single point, 3 runs (spin-polarised, light settings): from 53 s (8 atoms, 256 k-points) to 1.9 min (16 atoms, 128 k-points) on 4 vCPUs (Intel Xeon), summing to 4.5 min.", "r²SCAN single point with band energies (16 atoms, 242 k-points, bands at 113 k-points, spin-polarised): 35 s on 16 vCPUs (Intel Xeon).", "Together these used 2.9 vCPU-hours."]}}